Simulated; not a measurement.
{"what": "the Ti 2p XPS line, atom by atom", "series": ["the Ti 2p line in this stack, by the atom's bonds and depth, with typical atoms of the commonest and the most unlike bondings", "the Ti 2p line of Ti in each bonding at an interface, from that of the TiN electrode there, by the stack"], "stack": "amorphous SiO₂ between TiN(001) electrodes with 1.7 more O per nm²", "model": "The clean cell has 266 atoms and an area of 116 Å², with sides of 10.8 and 10.8 Å. It repeats the electrode and the oxide with no vacuum, so it's a shorted capacitor with two interfaces, whose outer planes of metal are 20.8 Å apart. The electrode is 5 atomic planes of rock-salt TiN(001). It has r²SCAN's lattice. The oxide has 2 O atoms beyond its formula for each interface. The learned potential PET-MAD melted the oxide and cooled it over 19 ps to its bulk's density, with springs that kept the electrode whole, the silica fully bonded and the layers from mixing. r²SCAN took the lowest of 2 such stacks, tried 14 local disturbances on it (none of the last round lowered it by over 0.06 eV), and relaxed its atoms and period. It is one model, and a real interface has many structures. A barrier comes from a straight line through the oxide's inner potentials, extended towards the metal, though in a glass they can bend. ", "method": "XPS binding energies by ΔSCF in VASP 6.6.1, with plane waves to 420 eV and PAW potentials, in the meta-GGA r²SCAN, the meta-GGA LAK and the GGA PBEsol, each self-consistent. A binding energy is the total energy with one core electron taken from one atom, less the ground state's, with the atoms held. The valence electrons relax about the hole. The hole is spherical and has no spin, and the other core electrons are frozen, so there are no multiplets, spin–orbit splittings, satellites or widths. The structures were relaxed beforehand in our DFT code's r²SCAN. The runs have the one k-point (¼, ¼, 0), 0.2 eV of Gaussian smearing and no spin. The electron goes to the Fermi level, so the cell stays neutral. The hole's periodic images are removed by this study's own model of a Gaussian charge between grounded plates, with the oxide's calculated optical permittivity. The metal's electrons screen the hole, partly on its own atom, whose gain is counted in the bands within about 1 eV of the Fermi level. Holes are made only in the metal and within about 5.5 Å of it, since in so small a cell a further one and its images can pull the oxide's conduction band down to the Fermi level. The PAW files are N, O, Si_GW and Ti_sv. Where mixing didn't settle, a run went on by direct minimisation, and any error from FEXCP is that first try's.", "known_errors": "Against measurements, this study's HSE06 values (r²SCAN's at metals) were off on average by 0.32 eV (28.4%) in 55 shifts of atoms at interfaces or defects (with the right sign in 50 of the 51 of 0.3 eV or more), 0.33 eV (12.1%) in 16 shifts between layers (with the right sign in 16 of the 16 of 0.3 eV or more) and 0.42 eV (42% of a typical shift of 1 eV) in 38 lines counted from another element's or from a metal's Fermi level. Our marks are 25% with nine right signs in ten for each of the first two groups, and 0.5 eV for the third. By those, the first misses. Without GeO₂'s values, whose miss led us to change Ge's PAW file, the first group was 0.29 eV (26.6%) off, and the first misses. 49 more measured values have no calculated one. A measured peak's assignment to a bonding is itself often inferred, and some were measured on another shell, as Ga's and Ge's 3d. As a test of the frozen core, HSE06's shifts between gas molecules were set against all-electron ΔSCF in PySCF: Ti 2p was, in one shift, 0.29 eV (7%) too large. The oxide's binding energies include this model's interface dipole, and are probably too high: against 18 measurements, such stacks' barriers for electrons in our DFT code's HSE06 were 0.8 eV off on average (25%) with oxidised interfaces and 1.3 eV (42%) with stoichiometric ones, mostly too low. In r²SCAN, in two stacks on Ru, a 4 × 4 mesh of k-points lowered the metal's line by 0.12 to 0.13 eV, which can be most of a metal atom's shift, and six of the oxide's by up to 0.06 eV (6% of a shift of 1 eV). In four stacks, twice the area moved eight of the oxide's lines by −0.07 to +0.12 eV. It raised most those whose hole draws part of an electron into the oxide, as happens where the barrier is low. ", "conventions": "A shift is positive where the binding energy is higher, and counts from a layer's mean line in the clean stack: Ti 2p from that of the electrode. A mean line is that of the layer's regular inner atoms, with their mean initial state and the mean screening of up to three of them. In the oxide they are those 3 to 5.5 Å from the metal, which screens them more than it would a thick film, and so unevenly that this zero is uncertain by a few tenths of an eV. A shift's initial-state part is that of the core's Kohn–Sham level in the ground state, and its final-state part is the rest, which comes from how the hole is screened. Each binding energy is calculated as a difference from the same line in a gas, and put on an absolute scale by the measured Ti 2p₃/₂ at 465.4 eV in TiCl₄ (as given in Kahk, Faraday Discuss., 236, 364, 2022). A shift uses no measured value. Bader charges are our DFT code's, in r²SCAN, without the hole. Atoms keep their numbers in the clean stack. A depth counts from the plane that divides two layers, which an interface's own atoms can lie on either side of.", "mean_lines": [{"line": "Ti 2p", "layer": "electrode", "inner_atoms": 13, "of_which_a_hole_counts_in_the_mean": 1, "shift_eV": "the zero", "Ti 2p₃/₂ binding energy from the Fermi level, eV": {"r²SCAN": 455.09, "LAK": 454.97, "PBEsol": 455.55}, "standard_deviation_of_their_initial_state_shifts_in_PBEsol_eV": 0.05}], "atoms_with_a_hole": [{"atom": "Ti71", "place": "4.2 Å into the electrode from the electrode's outer plane at interface 1", "bonds_angstrom": {"N37": 2.103, "N68": 2.111, "N53": 2.115, "N89": 2.121, "N60": 2.136, "N59": 2.137}, "bader_charge": 1.81, "Ti 2p shift, eV": {"r²SCAN": -0.01, "LAK": -0.01, "PBEsol": 0.0}, "parts_of_PBEsol's_shift_eV": {"initial_state": 0.0, "final_state": 0.0}, "Ti 2p₃/₂ binding energy from the Fermi level, eV": {"r²SCAN": 455.09, "LAK": 454.96, "PBEsol": 455.54}}, {"atom": "Ti130", "place": "in the electrode's outer plane at interface 1", "bonds_angstrom": {"N103": 2.02, "N111": 2.082, "N127": 2.105, "N115": 2.144, "N105": 2.151, "O209": 2.487}, "bader_charge": 1.91, "Ti 2p shift, eV": {"r²SCAN": 0.31, "LAK": 0.34, "PBEsol": 0.23}, "parts_of_PBEsol's_shift_eV": {"initial_state": 0.25, "final_state": -0.02}, "Ti 2p₃/₂ binding energy from the Fermi level, eV": {"r²SCAN": 455.4, "LAK": 455.31, "PBEsol": 455.78}}, {"atom": "Ti129", "place": "in the electrode's outer plane at interface 1", "bonds_angstrom": {"O176": 2.0, "N121": 2.082, "N122": 2.118, "N127": 2.13, "N111": 2.182, "N99": 2.281}, "bader_charge": 2.02, "Ti 2p shift, eV": {"r²SCAN": 0.79, "LAK": 0.83, "PBEsol": 0.67}, "parts_of_PBEsol's_shift_eV": {"initial_state": 0.77, "final_state": -0.1}, "Ti 2p₃/₂ binding energy from the Fermi level, eV": {"r²SCAN": 455.88, "LAK": 455.8, "PBEsol": 456.21}}, {"atom": "Ti22", "place": "in the electrode's outer plane at interface 2", "bonds_angstrom": {"N40": 1.981, "N2": 2.086, "N18": 2.113, "N10": 2.127, "N11": 2.169}, "bader_charge": 1.87, "Ti 2p shift, eV": {"r²SCAN": 0.19, "LAK": 0.22, "PBEsol": 0.13}, "parts_of_PBEsol's_shift_eV": {"initial_state": 0.16, "final_state": -0.03}, "Ti 2p₃/₂ binding energy from the Fermi level, eV": {"r²SCAN": 455.28, "LAK": 455.19, "PBEsol": 455.67}}, {"atom": "Ti43", "place": "2.2 Å into the electrode from the electrode's outer plane at interface 2", "bonds_angstrom": {"N61": 2.015, "N39": 2.091, "N32": 2.105, "N38": 2.115, "N31": 2.118}, "bader_charge": 1.73, "Ti 2p shift, eV": {"r²SCAN": -0.2, "LAK": -0.2, "PBEsol": -0.21}, "parts_of_PBEsol's_shift_eV": {"initial_state": -0.2, "final_state": -0.01}, "Ti 2p₃/₂ binding energy from the Fermi level, eV": {"r²SCAN": 454.89, "LAK": 454.77, "PBEsol": 455.33}}], "agreement_of_the_functionals_on_those_shifts": {"margin": 0.1, "all methods": {"on_each_atom's_sign": {"agree": 4, "disagree": 0, "too_close_to_tell": 1}, "on_each_pair's_order": {"agree": 9, "disagree": 0, "too_close_to_tell": 1}}, "LAK against r²SCAN": {"on_each_atom's_sign": {"agree": 4, "disagree": 0, "too_close_to_tell": 1}, "on_each_pair's_order": {"agree": 10, "disagree": 0}, "mean_difference": 0.02, "mean_absolute_difference_as_percent_of_the_mean_size": 6.7, "mean_absolute_difference_in_changes_between_atoms_as_percent_of_their_mean_size": 4.8}, "PBEsol against r²SCAN": {"on_each_atom's_sign": {"agree": 4, "disagree": 0, "too_close_to_tell": 1}, "on_each_pair's_order": {"agree": 9, "disagree": 0, "too_close_to_tell": 1}, "mean_difference": -0.052, "mean_absolute_difference_as_percent_of_the_mean_size": 18.7, "mean_absolute_difference_in_changes_between_atoms_as_percent_of_their_mean_size": 14.3}}, "PBEsol's initial-state shifts of all the Ti atoms, with no hole": [{"layer": "electrode", "bonded_to": "five N", "atoms": 9, "mean_eV": 0.09, "range_eV": [-0.2, 0.2]}, {"layer": "electrode", "bonded_to": "six N", "atoms": 38, "mean_eV": -0.03, "range_eV": [-0.16, 0.1]}, {"layer": "electrode", "bonded_to": "five N and one O", "atoms": 18, "mean_eV": 0.46, "range_eV": [0.02, 0.94]}], "median minutes for one hole on 32 CPUs, with each functional starting from the last one's orbitals": {"PBEsol": 10.1, "r²SCAN": 6.3, "LAK": 6.3}, "run_times": ["single points of the ground state in VASP, in PBEsol, then r²SCAN, then LAK (266 atoms): 2,598 s on 32 vCPUs (AMD EPYC).", "single points with a core hole in VASP, in PBEsol, then r²SCAN, then LAK, 5 runs (266 atoms): 1,079 to 3,087 s each on 32 vCPUs (AMD EPYC, Intel Xeon)."]}